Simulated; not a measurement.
{"formula": "Ba2CuMgSb2F14", "space_group": "P-1", "property": "band gap", "method": {"name": "HSE06, without phonons or spin–orbit coupling, but for the values that name the coupling", "program": "dft", "known_error": "In our tests on 44 magnetic insulators of 3d metals, HSE06 missed the measured gap, mostly an edge of absorption, by 0.7 eV on average, and was usually too wide."}, "notes": ["The least direct gap is taken within one spin.", "Excitations within a partly filled d shell can absorb light far below this gap.", "That is with the moments along c, and is only an estimate, since a magnet's band edges may be other states in the two methods.", "Coordinates of k are in the reciprocal axes of the conventional cell.", "The remaining notes are on the crystal's structure and ground state.", "r²SCAN can choose the wrong magnetic order, or give one to a crystal that really has none."], "caution": "The crystal's structure or ground state is in some doubt; see the notes after the results.", "values": {"band_gap_eV": 3.85, "gap_type": "indirect, but nearly direct", "valence_top_at": "zone-boundary point k = (0.5, 0.5, 0.5)", "conduction_bottom_at": "zone-boundary point k = (0.5, 0, 0)", "least_direct_gap_eV": 3.86, "least_direct_gap_at": "zone-boundary point k = (0.5, 0.5, 0.5)", "band_gap_with_spin_orbit_eV": 3.83, "sizes_of_the_largest_moments_within_atomic_spheres_μB": {"Cu": 0.81}}, "structure": {"cell": {"a": 5.113, "b": 7.609, "c": 16.444, "alpha": 89.25, "beta": 89.01, "gamma": 72.05}, "sites": [["Ba", "2i", 0.2514, 0.3342, 0.1228], ["Ba", "2i", 0.3644, 0.353, 0.6302], ["Cu", "1a", 0, 0, 0], ["Cu", "1b", 0, 0, 0.5], ["Mg", "2i", 0.0427, 0.0036, 0.7712], ["Sb", "2i", 0.3757, 0.2135, 0.3678], ["Sb", "2i", 0.4333, 0.257, 0.8766], ["F", "2i", 0.072, 0.2057, 0.2531], ["F", "2i", 0.094, 0.2852, 0.9492], ["F", "2i", 0.0813, 0.0417, 0.1113], ["F", "2i", 0.1763, 0.4907, 0.3889], ["F", "2i", 0.2142, 0.8982, 0.4104], ["F", "2i", 0.1463, 0.3568, 0.7914], ["F", "2i", 0.2169, 0.1691, 0.5117], ["F", "2i", 0.2929, 0.795, 0.2435], ["F", "2i", 0.2707, 0.024, 0.6789], ["F", "2i", 0.3649, 1.0133, 0.8359], ["F", "2i", 0.3713, 0.8605, 0.9851], ["F", "2i", 0.3056, 0.5499, 0.9005], ["F", "2i", 0.3246, 0.7156, 0.5761], ["F", "2i", 0.5035, 0.3325, 0.2693]], "relaxed_in": "r²SCAN", "starting_structure": "a calculated one from the Materials Project"}, "ground_state": {"method": "r²SCAN", "program": "dft", "energy_above_hull_meV_per_atom": 78, "band_gap_eV": 1.54, "band_gap_with_spin_orbit_eV": 1.52, "magnetic_order": "ferromagnetic", "kind_of_order_is_decided_in_this_method": false}, "notes_on_the_results": {"notes": ["Both edges belong to the minority spin.", "The gap with spin–orbit coupling is HSE06's, less the 0.02 eV that the coupling takes from the gap in r²SCAN on this structure.", "The remaining notes are on the crystal's structure and ground state.", "The crystal's relaxation moved far from the starting structure.", "The magnetic order is undecided, since the lowest states are too close to rank with confidence."]}, "run_times": {"this_property": ["HSE06 single point with band energies (40 atoms, 16 k-points, bands at 5 k-points, spin-polarised): 2.2 min on 32 vCPUs (Intel Xeon)."]}}